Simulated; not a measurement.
{"formula": "TaPt9Cu2", "space_group": "P4/mmm", "property": "Bader charges", "method": {"name": "r²SCAN, with Bader's analysis of the density", "program": "our DFT code", "known_error": "In our tests on over 100 crystals, our DFT code's and VASP's mean charges of an element differed by 0.01 e in the median, and by about 0.3 e at most, in perchlorates, where our DFT code's match a calculation with all the electrons."}, "notes": ["Sites are numbered by element in the order of the structure's list, and are given only where an element's atoms differ by 0.05 e or more.", "A Bader charge is not an oxidation state: in a salt it's usually smaller, and in an alloy it also counts how the atoms share the space.", "Our own script averages the atoms' charges, and gives any maximum of the density on a bond between two like atoms of a non-metal or metalloid to those atoms.", "Electrons between the atoms, as in an electride, count as an atom's unless the density has a maximum there.", "The values leave out spin–orbit coupling."], "structure": {"cell": {"a": 3.914, "c": 11.614}, "sites": [["Ta", "1a", 0, 0, 0], ["Pt", "1c", 0.5, 0.5, 0], ["Pt", "2e", 0, 0.5, 0.5], ["Pt", "2h", 0.5, 0.5, 0.3345], ["Pt", "4i", 0, 0.5, 0.1679], ["Cu", "2g", 0, 0, 0.3399]], "relaxed_in": "r²SCAN", "starting_structure": "a calculated one from the Alexandria database"}, "values": {"mean_charges_e": {"Ta": 1.89, "Pt": -0.32, "Cu": 0.47}, "charges_of_unlike_sites_e": {"Pt1": -0.55, "Pt2": -0.18, "Pt3": -0.19, "Pt4": -0.39}, "mean_basin_volumes_Å3": {"Ta": 11.3, "Pt": 16.3, "Cu": 10.2}}, "ground_state": {"method": "r²SCAN", "program": "our DFT code", "energy_above_hull_meV_per_atom": 26, "magnetic_order": "none"}, "run_times": {"this_property": ["Our DFT code, r²SCAN single point with Bader charges (12 atoms, 486 k-points): 52 s on 4 vCPUs (Intel Xeon)."]}}